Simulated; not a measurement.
{"formula": "Pr2(I2O6)(IO3)4", "space_group": "P2_1/c", "property": "electric field gradients and quadrupole couplings", "method": {"name": "r²SCAN", "program": "our DFT code", "known_error": "In our tests on 74 crystals, 83 quadrupole couplings of various elements lay typically 10% from the measured ones, and within 25% four times in five, though small ones can be far off."}, "notes": ["The gradients are for atoms at rest. Vzz is the tensor's principal value of largest size. A coupling is the size of eQVzz/h, for the isotope's tabulated quadrupole moment Q (Stone, IAEA, INDC(NDS)-0833, 2021). A site's number counts its element's sites in the structure's order.", "Spin–orbit coupling is left out, which can move the gradients at and beside I. In our tests it moved some heavy elements' by next to nothing, and Bi's in Bi₂Se₃ by over half.", "Any hyperfine field from the 4f moments of Pr is left out.", "The remaining notes are on the crystal's structure and ground state.", "Pr is calculated as trivalent, with its 4f electrons held in the core, so their moment and levels are left out. Its PAW file is pslibrary's, regenerated with an added f projector that was set by agreement with VASP.", "Pr's filled 4f level can really lie above the anions' bands, and narrow the gap greatly.", "The gap in r²SCAN is usually too narrow, unless a real 4f level lies inside it.", "The ground state's values with spin–orbit coupling are our DFT code's without it, plus the changes that VASP finds in r²SCAN, since our DFT code can't add it with our PAW files that hold 4f electrons in the core."], "values": {"sites": {"Pr": {"Vzz_1e21_V_per_m2": null}, "I1": {"Vzz_1e21_V_per_m2": -55.1, "asymmetry": 0.15, "Vzz_axis": "at 58° to its shortest bond (to O)", "isotope": "127I", "quadrupole_coupling_size_MHz": 917, "highest_NQR_line_MHz": 274}, "I2": {"Vzz_1e21_V_per_m2": -58.0, "asymmetry": 0.21, "Vzz_axis": "at 52° to its shortest bond (to O)", "isotope": "127I", "quadrupole_coupling_size_MHz": 964, "highest_NQR_line_MHz": 287}, "I3": {"Vzz_1e21_V_per_m2": -54.0, "asymmetry": 0.12, "Vzz_axis": "at 58° to its shortest bond (to O)", "isotope": "127I", "quadrupole_coupling_size_MHz": 899, "highest_NQR_line_MHz": 269}, "O1": {"Vzz_1e21_V_per_m2": 13.9, "asymmetry": 0.08, "isotope": "17O", "quadrupole_coupling_size_MHz": 8.63, "highest_NQR_line_MHz": 2.59}, "O2": {"Vzz_1e21_V_per_m2": 14.5, "asymmetry": 0.13, "isotope": "17O", "quadrupole_coupling_size_MHz": 8.95, "highest_NQR_line_MHz": 2.67}, "O3": {"Vzz_1e21_V_per_m2": 13.5, "asymmetry": 0.28, "isotope": "17O", "quadrupole_coupling_size_MHz": 8.37, "highest_NQR_line_MHz": 2.47}, "O4": {"Vzz_1e21_V_per_m2": 13.1, "asymmetry": 0.19, "isotope": "17O", "quadrupole_coupling_size_MHz": 8.08, "highest_NQR_line_MHz": 2.41}, "O5": {"Vzz_1e21_V_per_m2": 14.5, "asymmetry": 0.2, "isotope": "17O", "quadrupole_coupling_size_MHz": 8.98, "highest_NQR_line_MHz": 2.67}, "O6": {"Vzz_1e21_V_per_m2": 14.6, "asymmetry": 0.03, "isotope": "17O", "quadrupole_coupling_size_MHz": 9.06, "highest_NQR_line_MHz": 2.72}, "O7": {"Vzz_1e21_V_per_m2": 13.8, "asymmetry": 0.46, "isotope": "17O", "quadrupole_coupling_size_MHz": 8.57, "highest_NQR_line_MHz": 2.48}, "O8": {"Vzz_1e21_V_per_m2": 14.3, "asymmetry": 0.1, "isotope": "17O", "quadrupole_coupling_size_MHz": 8.82, "highest_NQR_line_MHz": 2.64}, "O9": {"Vzz_1e21_V_per_m2": 14.9, "asymmetry": 0.04, "isotope": "17O", "quadrupole_coupling_size_MHz": 9.2, "highest_NQR_line_MHz": 2.76}}}, "structure": {"cell": {"a": 8.903, "b": 5.961, "c": 16.915, "beta": 114.52}, "sites": [["Pr", "4e", 0.139, 0.2332, 0.0994], ["I", "4e", 0.07, 0.1865, 0.3501], ["I", "4e", 0.3598, 0.6378, 0.5227], ["I", "4e", 0.4161, 0.5909, 0.8012], ["O", "4e", 0.0606, 0.0507, 0.7046], ["O", "4e", 0.0912, 0.0869, 0.4564], ["O", "4e", 0.0948, 0.61, 0.6699], ["O", "4e", 0.1365, 0.5959, 0.4916], ["O", "4e", 0.3322, 0.5895, 0.8822], ["O", "4e", 0.3425, 0.1831, 0.2549], ["O", "4e", 0.3602, 0.0874, 0.9478], ["O", "4e", 0.3722, 0.5011, 0.1327], ["O", "4e", 0.4045, 0.0302, 0.1195]], "relaxed_in": "r²SCAN", "starting_structure": "a calculated one from the Materials Project"}, "ground_state": {"method": "r²SCAN", "program": "our DFT code", "energy_above_hull_meV_per_atom": 0, "magnetic_order_without_4f_moments": "none"}, "notes_on_the_results": {"notes": ["In 10²¹ V/m², Vzz comes out as −8.51 (asymmetry 0.79) at Pr. That isn't given as a value, since the 4f electrons are frozen as a round shell, which leaves out their own gradient.", "By Löwdin's projections, I1's p orbital along the axis of Vzz holds 1.14 electrons, and the two across it 0.83 each on average; I2's p orbital along the axis of Vzz holds 1.14 electrons, and the two across it 0.83 each on average; I3's p orbital along the axis of Vzz holds 1.17 electrons, and the two across it 0.84 each on average. These counts move charge from anions to cations, so they compare only between sites with like neighbours, and to about 0.03 electron. In our tests such counts followed large changes of a gradient, but not always those of about 10%."]}, "run_times": {"this_property": ["Our DFT code, r²SCAN single point with electric field gradients (52 atoms, 60 k-points): 41 s on 16 vCPUs (AMD EPYC).", "Our DFT code, r²SCAN single point (52 atoms, 60 k-points): 72 s on 16 vCPUs (AMD EPYC).", "Together these used 30 vCPU-minutes."]}}